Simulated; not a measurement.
{"formula": "Y2Sc2BiP", "space_group": "I4mm", "property": "Bader charges", "method": {"name": "r²SCAN, with Bader's analysis of the density", "program": "our DFT code", "known_error": "In our tests on over 100 crystals, our DFT code's and VASP's mean charges of an element differed by 0.01 e in the median, and by about 0.3 e at most, in perchlorates, where our DFT code's match a calculation with all the electrons."}, "notes": ["Sites are numbered by element in the order of the structure's list, and are given only where an element's atoms differ by 0.05 e or more.", "A Bader charge is not an oxidation state: in a salt it's usually smaller, and in an alloy it also counts how the atoms share the space.", "Our own script averages the atoms' charges, and gives any maximum of the density on a bond between two like atoms of a non-metal or metalloid to those atoms.", "Electrons between the atoms, as in an electride, count as an atom's unless the density has a maximum there.", "The values leave out spin–orbit coupling.", "The remaining notes are on the crystal's structure and ground state.", "r²SCAN can give a metal moments that are too large, or that the real one lacks, and can choose the wrong order."], "structure": {"cell": {"a": 4.239, "c": 16.054}, "sites": [["Y", "2a", 0, 0, 0], ["Y", "2a", 0, 0, 0.3622], ["Sc", "4b", 0, 0.5, 0.1605], ["Bi", "2a", 0, 0, 0.8005], ["P", "2a", 0, 0, 0.5454]], "relaxed_in": "r²SCAN", "starting_structure": "a calculated one from the Open Quantum Materials Database"}, "values": {"mean_charges_e": {"Y": 1.25, "Sc": 1.0, "Bi": -2.19, "P": -2.31}, "charges_of_unlike_sites_e": {"Y1": 1.05, "Y2": 1.45}, "mean_basin_volumes_Å3": {"Y": 20.2, "Sc": 15.1, "Bi": 41.8, "P": 31.8}}, "ground_state": {"method": "r²SCAN", "program": "our DFT code", "energy_above_hull_meV_per_atom": 79, "magnetic_order": "antiferromagnetic"}, "run_times": {"this_property": ["Our DFT code, r²SCAN single point with Bader charges (12 atoms, 288 k-points, spin-polarised): 83 s on 16 vCPUs (Intel Xeon)."]}}